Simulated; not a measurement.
{"formula": "CdTe", "space_group": "F-43m", "property": "point defect", "of": {"defect": "Y on Cd's site"}, "method": {"name": "r²SCAN+rVV10 supercell at one k-point, searched from several starting structures in PBEsol, corrected for its size, and set against HSE06's band edges, with the energies of the states that are stable or nearly so from a larger supercell of 128 atoms", "program": "VASP 6.6.1, with our DFT code for the band edges and the permittivity, and pydefect 0.10.1 for the correction", "known_error": "Twenty donors' levels were 0.15 eV from measured ones on average, but the seven deeper than 0.1 eV were 0.4 off and the worst 1.4; formation energies were 0.5 eV off for Schottky and Frenkel pairs, nearly all in halides, and a like calculation of neutral oxygen vacancies was 0.8 eV off; those tests had no larger supercell."}, "notes": ["Charges from +1 to −1 were calculated, in a supercell of 54 atoms whose images lie 13.8 Å apart. There, at one mean-value k-point, away from Γ, VASP relaxed eight defect structures with PBEsol, and then, with r²SCAN+rVV10, the best at each charge that the defect held. A relaxation stops, often at its first step in the second functional, once it is predicted to gain under 4 meV more in the first or 8 meV in the second, and that gain is counted. One that runs out of steps may have up to 50 meV left. The size correction (after Kumagai and Oba) uses a static permittivity of 10.5.", "A DX centre isn't ruled out, since the search has missed that deep state of charge −1 in other such donors. Only the nearest neighbours are listed, so longer bonds may be left out.", "The remaining notes are on the crystal's structure and ground state.", "Without spin–orbit coupling, a narrow gap in r²SCAN+rVV10 of a compound of Sb, Te, Hg or Tl can be too wide as well as too narrow.", "With spin–orbit coupling a gap in r²SCAN+rVV10 is usually too narrow, so it needn't be nearer the real one than the gap without."], "structure": {"cell": {"a": 6.52}, "sites": [["Cd", "4a", 0, 0, 0], ["Te", "4c", 0.25, 0.25, 0.25]], "relaxed_in": "r²SCAN+rVV10", "starting_structure": "a measured one from the Crystallography Open Database"}, "values": {"host_band_gap_eV": 1.57, "stable_charges": [1, 0], "transition_levels": [{"charges": "+1/0", "above_valence_band_eV": 1.56, "below_conduction_band_eV": 0.01, "kind": "shallow donor"}], "formation_energy_with_fermi_level_at_valence_band_top_eV": {"+1": 0.0, "0": 1.56}, "formation_energy_with_fermi_level_in_mid_gap_eV": 0.79, "growth_for_these_energies": {"favours_the_defect": "most", "chemical_potentials_from_elements_at_0_K_eV": {"Y": -2.66, "Cd": 0.0}, "in_equilibrium_with": ["elemental Cd", "solid Y₂Te₃ from the Materials Project"]}}, "ground_state": {"method": "r²SCAN+rVV10", "program": "our DFT code", "energy_above_hull_meV_per_atom": 0, "magnetic_order": "none"}, "notes_on_the_results": {"notes": ["Aligned by the mean electrostatic potential, HSE06's valence-band top lies 0.22 eV below r²SCAN+rVV10's, and its conduction-band bottom 0.19 eV above r²SCAN+rVV10's, whose gap is 1.17 eV with the supercell's settings. These values leave out spin–orbit coupling, which narrows the ground state's gap by 0.26 eV. Unless it is said below, a deep level stays put while those edges move, so its depth changes by that edge's shift.", "With r²SCAN+rVV10, VASP also relaxed the states that are stable or nearly so in a larger supercell, of 128 atoms whose images lie 18.4 Å apart, and corrected them likewise. That changed their energies by +0.01 eV at +1. The results include those changes, while the structures and any other state's energy are the first cell's. Counting from the valence-band top, the first cell alone gave (+1/0) shallow, about 0.013 eV from the conduction-band bottom by a hydrogen-like model.", "The level (+1/0) is shallow: no deeper state of its electron was found by a search that began in PBEsol, and a hydrogen-like model with a calculated band mass of 0.11 free-electron masses binds it by roughly 0.013 eV.", "At a charge of +1, it has 4 Te at 2.93 Å, where Cd had 4 Te at 2.82 Å."]}, "run_times": {"this_property": ["Our DFT code, r²SCAN single point, 2 runs (2 atoms): 2 s (5×5×5 k-mesh) and 3 s (8×8×8 k-mesh) on 4 vCPUs (Intel Xeon 6975P-C).", "Our DFT code, r²SCAN single point with band energies, 3 runs (2 atoms): from 3 s (7×7×7 k-mesh, bands at 4 k-points) to 5 s (5×5×5 k-mesh, bands at 2 k-points) on 4 vCPUs, summing to 12 s.", "Our DFT code, HSE06 single point (2 atoms, 6×6×6 k-mesh): 4 s on 16 vCPUs (AMD EPYC).", "Our DFT code, r²SCAN DFPT Γ-point phonons, permittivity and Born charges with their ground state (2 atoms, 7×7×7 k-mesh, 10×10×10 k-mesh for the density and further k-points of its own for the field's response): 36 s on 4 vCPUs (AMD EPYC).", "pydefect, finite-size charge corrections, 8 runs: 2 s each on 4 vCPUs, summing to 16 s.", "Its runs, timed or not, include those on the perfect crystal, and any on an element, but not those behind its hull of competing phases."]}}